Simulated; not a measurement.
{"material": "Al(001) on Ta-ended TaB₂(0001) (aluminium diboride structure)", "family": "metal films on borides", "design": {"metal": "Al(001)", "substrate": "TaB2(0001):Ta"}, "interface": "Al(001) on Ta-ended TaB₂(0001) (aluminium diboride structure)", "metal_structure": "fcc", "model": "A clean film on a clean face, at 0 K. It is strained to a common cell with at least six of its atoms to a layer, and never to a smaller one or a multiple of that, even where the two lattices match, so it usually meets the face at many different sites. The work of adhesion is the work to part them, or twice the metal's surface energy if that is less. The contact angle follows from it by the Young–Dupré equation.", "method": "r²SCAN+rVV10 with PAW at 450 eV, in the DFT code. The learned potential PET-MAD searched for the face's reconstruction and the film's placing, and DFT relaxed the lowest that it found, with the ceramic's lower half held and the film's outer layers rigid. There is no dipole correction. Each material's crystal and surface energy, and an insulator's band edges, were calculated once beforehand, and aren't among this design's timed runs.", "check_against_measurements": {"summary": "The work of adhesion was compared with published wetting, mostly read at second hand (Samsonov 1973, Passerone 2006 and 2007, and others). Nearly all is of liquid drops, whose works were divided by 0.78, the median ratio of the liquids' measured tensions to the calculated surface energies. On 18 pairs, changes were 1.21 J/m² off, against 1.36 for predicting none. All 18 were calculated to wet fully, though 13 were measured at over 90°, perhaps on oxidised faces. Each value is then twice the metal's surface energy, whatever the substrate. With one disputed pair, Cu on TiB₂, the method is no better than predicting no change. The height is unchecked. Those pairs are all on TiB₂, ZrB₂ and HfB₂, so the other borides are unchecked, as are films of Sb, Bi and compounds.", "properties": {"work of adhesion": {"bar": "missed, with an error in a change of 1.21 J/m² where at most 0.45 was allowed, and 55% of signs right where 80% were needed", "least_change_taken_as_resolved": "1.3 J/m²"}}}, "known_limit": "The work to part is the strained film's, while the metal's surface energy is the unstrained one. The contact angle, the cap on the work of adhesion and any interface energy therefore mix the two, and may be biased where the strain changes the film's area by over 5%, as it does in this cell. The size of that bias wasn't calculated.", "work_of_adhesion_J_per_m2": 2.39, "work_to_part_J_per_m2": 4.46, "work_to_part_before_sides_relax_J_per_m2": 4.58, "work_to_part_by_PET_MAD_J_per_m2": 3.73, "contact_angle_degrees": 0, "metal_surface_energy_J_per_m2": 1.2, "ceramic_surface_energy_mean_of_both_faces_J_per_m2": 2.98, "first_layer_above_highest_ceramic_atom_angstrom": 2.19, "first_layer_to_nearest_ceramic_atom": {"Al–B": {"least_angstrom": 3.85, "mean_angstrom": 3.87}, "Al–Ta": {"least_angstrom": 2.68, "mean_angstrom": 2.7}}, "area_angstrom2": 74.2, "film_principal_strains": [-0.0153, -0.0525], "angle_as_laid_between_film_shortest_in_plane_bond_and_face_shortest_repeat_degrees": 0.0, "k_mesh": [5, 2, 1], "structure_relaxed_by_PET_MAD": {"cell_angstrom": [[-0.0, 5.346, 0.0], [-13.888, -2.673, 0.0], [0.0, 0.0, 27.587]], "elements": ["B", "B", "B", "B", "B", "B", "B", "B", "B", "B", "B", "B", "B", "B", "B", "B", "B", "B", "Ta", "Ta", "Ta", "Ta", "Ta", "Ta", "Ta", "Ta", "Ta", "B", "B", "B", "B", "B", "B", "B", "B", "B", "B", "B", "B", "B", "B", "B", "B", "B", "B", "Ta", "Ta", "Ta", "Ta", "Ta", "Ta", "Ta", "Ta", "Ta", "B", "B", "B", "B", "B", "B", "B", "B", "B", "B", "B", "B", "B", "B", "B", "B", "B", "B", "Ta", "Ta", "Ta", "Ta", "Ta", "Ta", "Ta", "Ta", "Ta", "Al", "Al", "Al", "Al", "Al", "Al", "Al", "Al", "Al", "Al", "Al", "Al", "Al", "Al", "Al", "Al", "Al", "Al", "Al", "Al", "Al", "Al", "Al", "Al", "Al", "Al", "Al", "Al", "Al", "Al", "Al", "Al", "Al", "Al", "Al", "Al", "Al", "Al", "Al", "Al"], "positions_angstrom": [[-12.346, 1.782, 5.5], [-9.259, 1.782, 5.5], [-10.802, -0.891, 5.5], [-6.173, 1.782, 5.5], [-7.716, -0.891, 5.5], [-3.087, 1.782, 5.5], [-4.63, -0.891, 5.5], [-0.0, 1.782, 5.5], [-1.544, 4.455, 5.5], [-10.802, 0.891, 5.5], [-7.715, 0.891, 5.5], [-9.258, 3.563, 5.5], [-4.629, 0.891, 5.5], [-6.172, 3.563, 5.5], [-1.543, 0.891, 5.5], [-3.086, 3.563, 5.5], [-12.345, -1.782, 5.5], [-13.888, 0.891, 5.5], [-12.345, -0.0, 7.149], [-9.259, -0.0, 7.149], [-10.802, 2.673, 7.149], [-6.172, -0.0, 7.149], [-7.716, 2.673, 7.149], [-3.086, -0.0, 7.149], [-4.629, 2.673, 7.149], [-0.0, 5.345, 7.149], [-1.543, 2.673, 7.149], [-12.345, 1.782, 8.772], [-9.259, 1.782, 8.772], [-10.802, -0.891, 8.772], [-6.172, 1.782, 8.772], [-7.716, -0.891, 8.772], [-3.086, 1.782, 8.772], [-4.629, -0.891, 8.772], [0.0, 1.782, 8.772], [-1.543, 4.455, 8.772], [-10.802, 0.891, 8.772], [-7.716, 0.891, 8.772], [-9.259, -1.782, 8.772], [-4.629, 0.891, 8.772], [-6.172, 3.564, 8.772], [-1.543, 0.891, 8.772], [-3.086, 3.564, 8.772], [-12.345, -1.782, 8.772], [-0.0, 3.564, 8.772], [-12.339, 0.001, 10.42], [-9.254, 0.001, 10.416], [-10.806, 2.674, 10.42], [-6.171, 0.001, 10.408], [-7.72, 2.674, 10.418], [-3.087, 0.001, 10.408], [-4.628, 2.674, 10.415], [-0.004, 0.001, 10.416], [-1.537, 2.674, 10.419], [-12.356, 1.788, 12.092], [-9.266, 1.78, 12.093], [-10.79, -0.885, 12.092], [-6.175, 1.776, 12.08], [-7.709, -0.88, 12.083], [-3.084, 1.776, 12.081], [-4.629, -0.878, 12.076], [0.008, 1.781, 12.094], [-1.549, 4.466, 12.084], [-10.79, 0.893, 12.092], [-7.709, 0.888, 12.083], [-9.266, 3.573, 12.094], [-4.629, 0.886, 12.076], [-6.174, 3.577, 12.081], [-1.55, 0.888, 12.084], [-3.084, 3.577, 12.081], [-12.356, -1.779, 12.092], [-13.88, 0.9, 12.094], [-12.303, 0.004, 13.655], [-9.204, 0.004, 13.714], [-10.842, 2.677, 13.653], [-6.149, 0.004, 13.729], [-7.724, 2.677, 13.605], [-3.109, 0.004, 13.729], [-4.63, 2.676, 13.587], [-0.051, 0.004, 13.714], [-1.534, 2.678, 13.606], [-1.829, 6.67, 15.907], [-4.635, 6.672, 15.891], [-7.441, 6.667, 15.905], [-10.214, 6.674, 15.929], [-12.956, 6.688, 15.935], [-1.835, 9.372, 15.91], [-4.633, 9.376, 15.892], [-7.431, 4.026, 15.909], [-10.2, 4.016, 15.934], [-12.945, 4.004, 15.932], [-0.517, 5.352, 17.997], [-3.265, 5.352, 17.967], [-6.005, 5.353, 17.967], [-8.752, 5.353, 17.996], [-11.516, 5.35, 18.007], [-0.419, 8.024, 18.003], [-3.224, 8.024, 18.005], [-6.035, 8.025, 18.005], [-8.844, 8.025, 18.002], [-11.637, 8.023, 18.007], [-1.854, 6.694, 20.092], [-4.632, 6.694, 20.092], [-7.41, 6.694, 20.092], [-10.187, 6.694, 20.092], [-12.965, 6.694, 20.092], [-1.854, 9.367, 20.092], [-4.632, 9.367, 20.092], [-7.41, 4.021, 20.092], [-10.187, 4.021, 20.092], [-12.965, 4.021, 20.092], [-0.465, 5.358, 22.087], [-3.243, 5.358, 22.087], [-6.021, 5.358, 22.087], [-8.798, 5.358, 22.087], [-11.576, 5.358, 22.087], [-0.465, 8.03, 22.087], [-3.243, 8.03, 22.087], [-6.021, 8.03, 22.087], [-8.798, 8.03, 22.087], [-11.576, 8.03, 22.087]]}, "structure_relaxed_by_DFT": {"cell_angstrom": [[-0.0, 5.346, 0.0], [-13.888, -2.673, 0.0], [0.0, 0.0, 27.587]], "elements": ["B", "B", "B", "B", "B", "B", "B", "B", "B", "B", "B", "B", "B", "B", "B", "B", "B", "B", "Ta", "Ta", "Ta", "Ta", "Ta", "Ta", "Ta", "Ta", "Ta", "B", "B", "B", "B", "B", "B", "B", "B", "B", "B", "B", "B", "B", "B", "B", "B", "B", "B", "Ta", "Ta", "Ta", "Ta", "Ta", "Ta", "Ta", "Ta", "Ta", "B", "B", "B", "B", "B", "B", "B", "B", "B", "B", "B", "B", "B", "B", "B", "B", "B", "B", "Ta", "Ta", "Ta", "Ta", "Ta", "Ta", "Ta", "Ta", "Ta", "Al", "Al", "Al", "Al", "Al", "Al", "Al", "Al", "Al", "Al", "Al", "Al", "Al", "Al", "Al", "Al", "Al", "Al", "Al", "Al", "Al", "Al", "Al", "Al", "Al", "Al", "Al", "Al", "Al", "Al", "Al", "Al", "Al", "Al", "Al", "Al", "Al", "Al", "Al", "Al"], "positions_angstrom": [[-12.346, 1.782, 5.5], [-9.259, 1.782, 5.5], [-10.802, -0.891, 5.5], [-6.173, 1.782, 5.5], [-7.716, -0.891, 5.5], [-3.087, 1.782, 5.5], [-4.63, -0.891, 5.5], [-0.0, 1.782, 5.5], [-1.544, 4.455, 5.5], [-10.802, 0.891, 5.5], [-7.715, 0.891, 5.5], [-9.258, 3.563, 5.5], [-4.629, 0.891, 5.5], [-6.172, 3.563, 5.5], [-1.543, 0.891, 5.5], [-3.086, 3.563, 5.5], [-12.345, -1.782, 5.5], [-13.888, 0.891, 5.5], [-12.345, -0.0, 7.149], [-9.259, -0.0, 7.149], [-10.802, 2.673, 7.149], [-6.172, -0.0, 7.149], [-7.716, 2.673, 7.149], [-3.086, -0.0, 7.149], [-4.629, 2.673, 7.149], [0.0, 5.345, 7.149], [-1.543, 2.673, 7.149], [-12.345, 1.782, 8.772], [-9.259, 1.782, 8.772], [-10.802, -0.891, 8.772], [-6.172, 1.782, 8.772], [-7.716, -0.891, 8.772], [-3.086, 1.782, 8.772], [-4.629, -0.891, 8.772], [0.0, 1.782, 8.772], [-1.543, 4.455, 8.772], [-10.802, 0.891, 8.772], [-7.716, 0.891, 8.772], [-9.259, -1.782, 8.772], [-4.629, 0.891, 8.772], [-6.172, 3.564, 8.772], [-1.543, 0.891, 8.772], [-3.086, 3.564, 8.772], [-12.345, -1.782, 8.772], [0.0, 3.564, 8.772], [-12.346, -0.0, 10.411], [-9.26, -0.0, 10.413], [-10.801, 2.673, 10.411], [-6.173, 0.0, 10.412], [-7.714, 2.673, 10.408], [-3.086, 0.0, 10.412], [-4.63, 2.673, 10.408], [0.001, 0.0, 10.413], [-1.545, 2.673, 10.408], [-12.355, 1.784, 12.083], [-9.266, 1.779, 12.083], [-10.793, -0.889, 12.085], [-6.175, 1.775, 12.081], [-7.71, -0.885, 12.081], [-3.084, 1.775, 12.082], [-4.63, -0.884, 12.079], [0.007, 1.778, 12.084], [-1.55, 4.46, 12.08], [-10.792, 0.889, 12.083], [-7.709, 0.886, 12.08], [-9.265, 3.567, 12.084], [-4.629, 0.885, 12.079], [-6.175, 3.572, 12.082], [-1.549, 0.886, 12.081], [-3.083, 3.571, 12.081], [-12.354, -1.784, 12.084], [-13.881, 0.894, 12.083], [-12.305, 0.0, 13.645], [-9.213, 0.002, 13.692], [-10.842, 2.671, 13.645], [-6.152, 0.001, 13.718], [-7.735, 2.673, 13.607], [-3.107, 0.0, 13.718], [-4.629, 2.674, 13.596], [-0.047, -0.001, 13.691], [-1.523, 2.674, 13.608], [-1.853, 6.666, 15.906], [-4.636, 6.661, 15.902], [-7.419, 6.664, 15.906], [-10.188, 6.68, 15.915], [-12.951, 6.698, 15.912], [-1.84, 9.379, 15.905], [-4.628, 9.382, 15.901], [-7.418, 4.032, 15.904], [-10.198, 4.023, 15.91], [-12.968, 4.009, 15.913], [-0.517, 5.351, 18.006], [-3.264, 5.352, 18.009], [-6.001, 5.352, 18.009], [-8.748, 5.352, 18.007], [-11.517, 5.353, 18.008], [-0.421, 8.026, 18.014], [-3.227, 8.025, 18.019], [-6.038, 8.025, 18.02], [-8.844, 8.025, 18.014], [-11.636, 8.025, 18.008], [-1.855, 6.686, 20.081], [-4.633, 6.686, 20.081], [-7.41, 6.686, 20.081], [-10.188, 6.686, 20.081], [-12.966, 6.686, 20.081], [-1.855, 9.359, 20.081], [-4.633, 9.359, 20.081], [-7.41, 4.013, 20.081], [-10.188, 4.013, 20.081], [-12.966, 4.013, 20.081], [-0.466, 5.35, 22.076], [-3.244, 5.35, 22.076], [-6.022, 5.35, 22.076], [-8.799, 5.35, 22.076], [-11.577, 5.35, 22.076], [-0.466, 8.022, 22.076], [-3.244, 8.022, 22.076], [-6.022, 8.022, 22.076], [-8.799, 8.022, 22.076], [-11.577, 8.022, 22.076]]}, "work_of_adhesion_is_capped": "The calculated work to part is larger than the metal's own work of cohesion, so the work of adhesion is the latter. The work to part is the interface's, and a margin of under about 0.1 J/m² doesn't settle which would break first.", "run_times": ["search of a film's placings with PET-MAD (121 atoms): 59 s on 16 vCPUs (Intel Xeon).", "r²SCAN+rVV10 relaxation of a slab, 5 runs (40 to 121 atoms): 37 to 538 s each on 16 vCPUs (AMD EPYC, Intel Xeon)."]}